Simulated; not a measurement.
{"formula": "Y2(SO4)3", "space_group": "R-3c", "property": "band gap under pressure", "method": {"name": "r²SCAN, from cells of slightly less and more volume with the shape and atoms relaxed, at 0 K", "program": "dft", "known_error": "In our tests of r²SCAN on nine mostly stiff crystals without moments, the gap's dE/d ln V was on average 1.0 eV from the measured one and its dE/dP 7 meV per GPa, though a soft crystal's error per GPa can be many times that."}, "notes": ["The remaining notes are on the crystal's structure and ground state.", "The gap in r²SCAN is typically 20 to 30% too narrow, by our tests."], "caution": "Some of these results are doubtful; see the notes after them.", "structure": {"cell": {"a": 9.215, "c": 23.733}, "sites": [["Y", "12c", 0, 0, 0.1433], ["S", "18e", 0.2844, 0, 0.25], ["O", "36f", 0.0278, 0.207, 0.2], ["O", "36f", 0.0308, 0.2158, 0.908]], "relaxed_in": "r²SCAN", "starting_structure": "a calculated one from the Materials Cloud three-dimensional crystals database, as copied in the data set Massive Atomic Diversity"}, "values": {"gap_slope_with_pressure_meV_per_GPa": null, "gap_slope_with_log_volume_eV": null, "least_direct_gap_slope_with_log_volume_eV": -2.78, "hydrostatic_bulk_modulus_GPa": 40.9}, "ground_state": {"method": "r²SCAN", "program": "dft", "energy_above_hull_meV_per_atom": 0, "band_gap_eV": 6.58, "magnetic_order": "none"}, "notes_on_the_results": {"notes": ["With 2% less and more volume (steps of 0.02 in ln V), and the shape and atoms relaxed, the pressure changes by +0.59 and −1.04 GPa, which is a bulk modulus of 40.9 GPa. Each 1% of volume changes a by −0.08% and c by 1.16%.", "The r²SCAN gap changes by +37 meV when squeezed and by −50 meV when stretched. Those make no single slope. The squeezed side alone gives a dE/d ln V of −1.86 eV and the stretched side −2.48, and neither counts as a result.", "The least direct gap changes by +40 meV when squeezed and by −71 meV when stretched, so its dE/d ln V is −2.78 eV and its dE/dP is 68.1 meV per GPa. The two sides differ, so that slope is rough.", "Its elastic constants give a hydrostatic bulk modulus of 38.0 GPa instead, so the modulus and any slopes are rough."]}, "run_times": {"this_property": ["r²SCAN relaxation in a fixed cell, 5 runs (34 atoms, 4×4×4 k-mesh): from 12 s (2 steps) to 33 s (7 steps) on 16 vCPUs (AMD EPYC), summing to 1.8 min.", "r²SCAN single point with band energies, 3 runs (34 atoms, 16 k-points, bands at 27 k-points): 10 to 12 s each on 16 vCPUs (AMD EPYC), summing to 34 s.", "Together these used 38 vCPU-minutes."]}}